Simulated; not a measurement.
{"material": "amorphous SiO₂/largely crystalline HfO₂ with an oxide layer of 50% Ho and 50% W", "family": "dipole layers between amorphous silica and largely crystalline hafnia", "design": {"dopant": "W", "codopant": "Ho", "share": 50}, "added_cations_1e14_per_cm2": {"Ho": 3.63, "W": 3.63}, "method": "Learned potentials made this structure. NEP89 quenched the two films, and PET-MAD relaxed them, and then, with every mass set to 25 u, melted the middle of the stack at 5000 K, held it at 3200 K for 4.5 ps, cooled it to 1400 K in 9 ps and then to 100 K, and relaxed it. r²SCAN in our DFT code at 500 eV (PAW, Γ point, dipole correction) then relaxed it for up to 12 steps, towards 0.12 eV/Å. Atoms tagged 0 stayed where the potentials put them, and those tagged 2 moved as one body. The undoped stacks' and crystalline oxides' values were calculated beforehand in our DFT code, with the same PAW files. A threshold shift is the vacuum step of a blank, which is the same stack with a layer of HfO₂, less this stack's. The learned potential is poor for open 4f shells, so it melted Y in place of Ho, and only the DFT relaxation tells the two apart. There Ho is trivalent, with its 4f electrons held in the core, so their levels are left out of the gap.", "check_against_measurements": "This method missed its check: for six elements, differences between mean shifts were 0.32 V off, where 0.25 was allowed and predicting no change gives 0.44. That supports a large change's direction, and not its size. The other quantities are unchecked. No measured shift was compared for Ho. No measured shift was compared for W.", "limits": "There is no silicon channel, gate metal or fixed charge, and the layer was put at the interface by hand. The potentials have no explicit long-range electrostatics. PET-MAD's energies favour large dipoles more than r²SCAN's do, so it probably exaggerates differences between layers. The slab's free faces can set its gap. The melt's height is fixed by an assumed volume for each oxide, which the added thickness mostly repeats.", "note": "This is one small glass. Its step scatters from glass to glass by 0.6 to 1.2 V, depending on the layer, so only the mean of many is a prediction. A state's shares are as our DFT code divides it among the atoms, and another division would give other shares.", "caution": "Some of these results are doubtful; see the notes after them.", "zero_of_the_shifts": "The blank only adds HfO₂ to HfO₂, which should shift nothing, yet its vacuum step lies 0.26 ± 0.05 V from that of the stack with no layer, for an unknown cause. So the zero of these shifts is unsure by about that much, and those from the blank were mostly more negative than the measured ones. This layer's mean shift is negative from the blank and positive from the stack with no layer, so the calculation doesn't show which way it moves a threshold.", "threshold_shift_of_all_cells_V": {"mean": -0.226, "standard_error": 0.082, "cells": 126, "mean_from_the_stack_with_no_layer": 0.037}, "r2SCAN": {"vacuum_step_hafnia_less_silica_eV": -1.393, "slab_gap_eV": 3.298, "highest_filled_state_shares": {"Si": 0.0, "O": 0.95, "Hf": 0.04, "Ho": 0.0, "W": 0.0}, "lowest_empty_state_shares": {"Si": 0.02, "O": 0.38, "Hf": 0.0, "Ho": 0.02, "W": 0.57}, "threshold_shift_V": -0.208, "largest_force_left_eV_per_angstrom": 0.106, "dopants": {"Ho": {"effective_coordination_number": 5.69, "oxygen_bond_angstrom": 2.263, "share_of_its_oxygens_on_Si": 0.13, "share_of_its_oxygens_on_Hf": 0.52}, "W": {"effective_coordination_number": 4.51, "oxygen_bond_angstrom": 1.832, "share_of_its_oxygens_on_Si": 0.17, "share_of_its_oxygens_on_Hf": 0.28}}, "Si_O_Si_bridges": 45, "oxygens_on_one_Si": 6, "O_O_bonds": 0}, "structure_from_the_learned_potentials": {"cell_angstrom": [10.5, 10.5, 30.0], "elements": "Si Si Si Si O Si O O O O O O O O Si O Si O O O O Si Si O Si O Si Si O Si O Si O O Si O O Si Si O Si O O O Si O Si O O O O O O O O Si O O O Si O O O O O O Si O O O Si O O O O Hf Hf Hf O O Hf O Hf O Hf O O Hf O O Hf Hf O O Hf Hf O O Hf Hf O O O O Hf O O Hf O Hf O O Hf O O O O O O O Hf O O O O Hf Hf O O O O O Hf Hf O O O O O O O O Hf Hf O O O Ho O Ho O O W O O O W O O O O Ho O W O O O Ho O W", "tags": "10110101010010101001100110010000001010010001110011011111001011010101111012222222211112211112212111111122111221212121221211121121221112221212222211111111111111111111111111", "positions_angstrom": [[5.2, 9.897, 11.783], [0.029, 0.477, 6.306], [3.782, 1.875, 11.814], [1.321, 1.148, 9.972], [0.359, 4.674, 5.666], [9.177, 2.526, 11.122], [9.82, 3.483, 7.688], [8.462, 1.165, 11.7], [0.684, 6.24, 7.876], [6.777, 9.6, 11.94], [0.181, 1.954, 5.654], [3.672, 9.9, 7.958], [10.189, 7.556, 10.269], [10.15, 7.222, 5.677], [4.374, 3.945, 9.59], [7.643, 7.976, 5.755], [10.276, 6.246, 9.249], [6.54, 6.491, 7.553], [8.519, 3.264, 5.386], [4.922, 10.238, 10.209], [1.427, 8.631, 12.102], [5.299, 6.483, 8.565], [2.772, 0.63, 7.356], [1.623, 4.297, 12.282], [8.226, 10.098, 11.398], [7.267, 3.893, 7.608], [9.726, 9.904, 8.826], [1.95, 5.143, 10.96], [4.418, 3.445, 8.057], [9.18, 8.419, 6.182], [9.658, 9.838, 5.506], [4.358, 3.107, 6.487], [4.987, 6.878, 5.475], [2.139, 1.494, 8.584], [0.113, 6.395, 14.486], [1.559, 10.446, 6.514], [8.576, 1.753, 15.273], [0.732, 6.16, 6.246], [6.57, 6.749, 5.965], [5.27, 7.969, 9.164], [3.713, 6.039, 6.137], [9.44, 8.628, 7.801], [3.912, 6.239, 7.741], [4.627, 2.828, 10.771], [4.188, 9.162, 9.265], [2.725, 6.467, 11.495], [8.556, 4.02, 8.563], [9.779, 0.637, 7.75], [4.763, 0.78, 12.495], [10.287, 6.86, 12.964], [2.232, 6.563, 5.744], [0.17, 2.152, 10.517], [5.351, 5.268, 9.666], [9.333, 9.182, 12.152], [8.332, 3.103, 9.854], [10.426, 8.044, 11.844], [7.074, 5.351, 5.315], [8.817, 5.601, 8.886], [9.08, 3.579, 12.308], [9.993, 3.36, 6.077], [0.523, 5.238, 10.256], [2.492, 1.163, 11.113], [3.708, 4.437, 5.789], [0.576, 10.19, 9.72], [3.584, 1.677, 6.398], [1.559, 5.516, 14.548], [7.146, 3.866, 5.983], [2.856, 4.381, 9.891], [2.862, 8.541, 9.943], [8.429, 9.918, 9.792], [2.821, 8.086, 11.491], [5.812, 2.971, 5.753], [0.792, 2.76, 20.773], [0.744, 6.569, 24.632], [7.748, 6.569, 24.625], [4.247, 10.45, 23.155], [5.996, 2.615, 24.255], [7.747, 10.452, 23.156], [5.997, 4.085, 22.862], [9.499, 6.614, 22.67], [9.496, 2.614, 24.262], [0.695, 8.014, 20.85], [4.11, 9.659, 19.222], [6.056, 5.633, 19.019], [0.753, 9.431, 19.418], [5.998, 6.613, 22.67], [9.497, 4.086, 22.871], [4.351, 4.24, 19.325], [4.11, 0.209, 21.028], [4.184, 2.766, 20.777], [9.594, 6.554, 17.138], [7.747, 5.2, 23.152], [7.743, 3.762, 24.682], [0.805, 5.505, 20.867], [0.747, 5.202, 23.158], [9.448, 6.923, 20.535], [6.534, 4.729, 14.938], [7.688, 7.976, 20.277], [0.728, 4.273, 19.229], [2.475, 1.699, 20.626], [5.472, 8.565, 17.993], [2.513, 3.076, 18.765], [2.493, 1.366, 22.673], [2.496, 9.338, 22.871], [7.781, 4.115, 19.367], [9.696, 0.18, 18.983], [0.457, 2.759, 14.22], [0.745, 10.452, 23.158], [5.998, 1.362, 22.672], [6.043, 6.837, 20.593], [2.493, 6.617, 22.674], [5.017, 6.717, 16.241], [4.247, 5.201, 23.154], [7.819, 2.736, 20.863], [4.248, 6.567, 24.628], [9.883, 8.013, 18.603], [9.496, 9.337, 22.866], [4.248, 3.76, 24.681], [4.404, 8.033, 20.527], [5.998, 9.335, 22.866], [6.047, 1.615, 20.59], [7.769, 0.244, 20.945], [7.753, 5.485, 21.044], [0.746, 1.32, 24.633], [9.592, 3.085, 19.045], [9.5, 1.567, 20.533], [2.496, 2.614, 24.258], [6.013, 3.086, 19.17], [7.745, 9.011, 24.683], [0.744, 9.012, 24.683], [0.732, 0.197, 21.054], [2.757, 5.648, 18.938], [2.561, 6.922, 20.504], [2.495, 7.865, 24.259], [4.247, 9.009, 24.682], [0.747, 3.762, 24.685], [0.16, 7.479, 15.678], [7.747, 1.32, 24.632], [4.267, 5.499, 21.014], [4.246, 1.318, 24.627], [2.497, 4.087, 22.869], [9.496, 1.366, 22.676], [5.997, 7.863, 24.255], [9.496, 7.864, 24.256], [8.635, 9.753, 16.633], [7.618, 4.234, 17.288], [9.338, 5.575, 19.058], [2.772, 5.748, 16.629], [7.86, 1.466, 17.921], [7.596, 9.632, 18.75], [4.179, 8.667, 12.192], [7.581, 6.742, 16.843], [4.504, 8.645, 16.313], [2.686, 3.469, 15.675], [2.329, 0.414, 19.03], [2.889, 7.912, 16.003], [1.899, 3.646, 14.012], [5.783, 0.306, 19.12], [2.438, 8.347, 18.99], [3.802, 10.271, 17.066], [0.439, 1.242, 16.807], [8.48, 3.675, 14.3], [4.713, 4.445, 17.209], [6.314, 5.338, 16.588], [3.249, 2.635, 13.177], [9.466, 5.402, 15.072], [5.284, 9.237, 14.91], [2.512, 1.602, 17.084], [0.683, 5.212, 17.371], [9.101, 0.946, 16.776]]}, "structure_after_r2SCAN": {"cell_angstrom": [10.5, 10.5, 30.0], "elements": "Si Si Si Si O Si O O O O O O O O Si O Si O O O O Si Si O Si O Si Si O Si O Si O O Si O O Si Si O Si O O O Si O Si O O O O O O O O Si O O O Si O O O O O O Si O O O Si O O O O Hf Hf Hf O O Hf O Hf O Hf O O Hf O O Hf Hf O O Hf Hf O O Hf Hf O O O O Hf O O Hf O Hf O O Hf O O O O O O O Hf O O O O Hf Hf O O O O O Hf Hf O O O O O O O O Hf Hf O O O Ho O Ho O O W O O O W O O O O Ho O W O O O Ho O W", "tags": "10110101010010101001100110010000001010010001110011011111001011010101111012222222211112211112212111111122111221212121221211121121221112221212222211111111111111111111111111", "positions_angstrom": [[5.235, 9.87, 11.767], [0.029, 0.477, 6.306], [3.813, 1.836, 11.782], [1.335, 1.129, 9.971], [0.359, 4.674, 5.666], [9.209, 2.515, 11.114], [9.82, 3.483, 7.688], [8.513, 1.143, 11.695], [0.684, 6.24, 7.876], [6.808, 9.58, 11.922], [0.181, 1.954, 5.654], [3.672, 9.9, 7.958], [10.232, 7.57, 10.227], [10.15, 7.222, 5.677], [4.372, 3.956, 9.579], [7.643, 7.976, 5.755], [10.279, 6.237, 9.243], [6.54, 6.491, 7.553], [8.519, 3.264, 5.386], [4.945, 10.23, 10.198], [1.454, 8.667, 12.078], [5.299, 6.483, 8.565], [2.772, 0.63, 7.356], [1.687, 4.222, 12.219], [8.26, 10.079, 11.4], [7.267, 3.893, 7.608], [9.726, 9.904, 8.826], [1.951, 5.138, 10.933], [4.418, 3.445, 8.057], [9.18, 8.419, 6.182], [9.658, 9.838, 5.506], [4.358, 3.107, 6.487], [4.987, 6.878, 5.475], [2.139, 1.494, 8.584], [0.313, 6.362, 14.367], [1.559, 10.446, 6.514], [8.792, 1.614, 15.233], [0.732, 6.16, 6.246], [6.57, 6.749, 5.965], [5.279, 7.969, 9.161], [3.713, 6.039, 6.137], [9.44, 8.628, 7.801], [3.912, 6.239, 7.741], [4.614, 2.827, 10.749], [4.2, 9.161, 9.257], [2.708, 6.466, 11.483], [8.556, 4.02, 8.563], [9.779, 0.637, 7.75], [4.814, 0.761, 12.468], [10.408, 6.793, 12.858], [2.232, 6.563, 5.744], [0.193, 2.144, 10.497], [5.361, 5.268, 9.666], [9.354, 9.137, 12.141], [8.348, 3.102, 9.859], [10.473, 8.036, 11.801], [7.074, 5.351, 5.315], [8.817, 5.601, 8.886], [9.15, 3.55, 12.314], [9.993, 3.36, 6.077], [0.512, 5.225, 10.253], [2.515, 1.119, 11.104], [3.708, 4.437, 5.789], [0.581, 10.179, 9.713], [3.584, 1.677, 6.398], [1.778, 5.514, 14.427], [7.146, 3.866, 5.983], [2.859, 4.417, 9.841], [2.877, 8.536, 9.928], [8.435, 9.908, 9.792], [2.834, 8.082, 11.474], [5.812, 2.971, 5.753], [1.038, 2.678, 20.616], [1.002, 6.47, 24.475], [8.006, 6.47, 24.468], [4.505, 10.351, 22.998], [6.254, 2.516, 24.098], [8.005, 10.353, 22.999], [6.255, 3.986, 22.705], [9.757, 6.515, 22.512], [9.754, 2.516, 24.105], [0.964, 7.92, 20.726], [4.374, 9.557, 19.072], [6.318, 5.509, 18.846], [1.023, 9.327, 19.289], [6.256, 6.514, 22.512], [9.755, 3.987, 22.714], [4.593, 4.129, 19.172], [4.352, 0.105, 20.874], [4.425, 2.667, 20.628], [9.86, 6.504, 16.997], [8.005, 5.101, 22.995], [8.001, 3.664, 24.525], [1.05, 5.412, 20.687], [1.005, 5.103, 23.001], [9.714, 6.817, 20.375], [6.765, 4.696, 14.802], [7.94, 7.866, 20.135], [0.975, 4.186, 19.058], [2.718, 1.603, 20.474], [5.751, 8.495, 17.835], [2.751, 2.978, 18.614], [2.751, 1.267, 22.516], [2.754, 9.239, 22.714], [8.034, 3.999, 19.187], [9.99, 0.089, 18.835], [0.531, 2.775, 14.219], [1.003, 10.354, 23.001], [6.256, 1.264, 22.515], [6.31, 6.714, 20.432], [2.751, 6.518, 22.517], [5.266, 6.622, 16.168], [4.505, 5.102, 22.996], [8.088, 2.639, 20.694], [4.506, 6.468, 24.471], [10.143, 7.919, 18.504], [9.754, 9.238, 22.709], [4.506, 3.661, 24.524], [4.682, 7.925, 20.358], [6.256, 9.236, 22.708], [6.3, 1.521, 20.442], [8.032, 0.14, 20.778], [8.012, 5.374, 20.88], [1.004, 1.221, 24.476], [9.858, 2.985, 18.856], [9.764, 1.482, 20.369], [2.754, 2.515, 24.101], [6.258, 2.982, 19.037], [8.003, 8.912, 24.526], [1.002, 8.913, 24.526], [1.005, 0.112, 20.903], [3.039, 5.564, 18.783], [2.835, 6.825, 20.353], [2.753, 7.766, 24.102], [4.505, 8.91, 24.525], [1.005, 3.664, 24.528], [0.356, 7.479, 15.52], [8.005, 1.221, 24.475], [4.533, 5.395, 20.858], [4.504, 1.219, 24.47], [2.755, 3.988, 22.712], [9.754, 1.267, 22.518], [6.255, 7.764, 24.098], [9.754, 7.765, 24.098], [8.889, 9.607, 16.564], [7.803, 4.019, 17.105], [9.573, 5.469, 18.88], [3.055, 5.658, 16.502], [8.122, 1.308, 17.874], [7.845, 9.545, 18.663], [4.202, 8.649, 12.167], [7.848, 6.577, 16.757], [4.754, 8.542, 16.168], [2.806, 3.442, 15.615], [2.598, 0.322, 18.872], [3.147, 7.803, 15.835], [1.998, 3.625, 13.964], [6.033, 0.208, 18.991], [2.701, 8.249, 18.85], [4.049, 10.169, 16.899], [0.71, 1.103, 16.674], [8.682, 3.578, 14.328], [4.927, 4.322, 17.06], [6.549, 5.228, 16.477], [3.32, 2.574, 13.166], [9.721, 5.333, 14.997], [5.548, 9.09, 14.757], [2.747, 1.499, 16.946], [0.969, 5.207, 17.242], [9.363, 0.799, 16.71]]}, "notes_on_the_results": {"known_limit": "Where our DFT code holds a lanthanide's 4f shell in the core, it uses pslibrary's PAW files with an added f projector. That projector was set by agreement with VASP, so a repeat in VASP isn't wholly independent. "}, "run_times": ["melt and quench of 2 cells with the learned potential PET-MAD, 64 runs (170 atoms): 2,266 to 6,085 s each on 4 vCPUs (AMD EPYC, Intel Xeon).", "r²SCAN relaxation in our DFT code, 127 runs (170 atoms): 151 to 2,371 s each on 16 vCPUs (AMD EPYC, Intel Xeon).", "HSE06 single point in our DFT code, 4 runs (170 atoms): 523 to 592 s each on 16 vCPUs (AMD EPYC)."]}